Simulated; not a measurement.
{"formula": "ThSe3", "space_group": "P2_1/m", "property": "electric field gradients and quadrupole couplings", "method": {"name": "r²SCAN+rVV10", "program": "dft", "known_error": "In our tests on 74 crystals, 83 quadrupole couplings of various elements lay typically 10% from the measured ones, and within 25% four times in five, though small ones can be far off."}, "notes": ["The gradients are for atoms at rest. Vzz is the tensor's principal value of largest size. A coupling is the size of eQVzz/h, for the isotope's tabulated quadrupole moment Q (Stone, IAEA, INDC(NDS)-0833, 2021). A site's number counts its element's sites in the structure's order.", "Spin–orbit coupling is left out, which can move the gradients at and beside Th. In our tests it moved some heavy elements' by next to nothing, and Bi's in Bi₂Se₃ by over half.", "We haven't compared a gradient at Th with measurement, so the known error doesn't cover it.", "The remaining notes are on the crystal's structure and ground state.", "The gap in r²SCAN+rVV10 is typically 20 to 30% too narrow, by our tests."], "structure": {"cell": {"a": 5.746, "b": 4.239, "c": 9.624, "beta": 97.33}, "sites": [["Th", "2e", 0.2161, 0.25, 0.3412], ["Se", "2e", 0.0355, 0.25, 0.8334], ["Se", "2e", 0.6255, 0.25, 0.8437], ["Se", "2e", 0.736, 0.25, 0.4388]], "relaxed_in": "r²SCAN+rVV10", "starting_structure": "a calculated one from the Materials Project"}, "values": {"sites": {"Th": {"Vzz_1e21_V_per_m2": 12.2, "asymmetry": 0.42, "Vzz_axis": "at 57° to its shortest bond (to Se)", "isotope": "229Th", "quadrupole_coupling_size_MHz": 920, "highest_NQR_line_MHz": 267}, "Se1": {"Vzz_1e21_V_per_m2": 54.4, "asymmetry": 0.06}, "Se2": {"Vzz_1e21_V_per_m2": 54.9, "asymmetry": 0.06}, "Se3": {"Vzz_1e21_V_per_m2": 2.23, "asymmetry": 0.8}}}, "ground_state": {"method": "r²SCAN+rVV10", "program": "dft", "energy_above_hull_meV_per_atom": 6, "magnetic_order": "none"}, "run_times": {"this_property": ["r²SCAN+rVV10 single point with electric field gradients (8 atoms, 180 k-points): 18 s on 4 vCPUs (AMD EPYC)."]}}